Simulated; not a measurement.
{"formula": "ZrSiO4", "space_group": "I4_1/amd", "property": "dielectric response", "method": {"name": "r²SCAN perturbation theory, at 0 K", "program": "dft", "known_error": "In our tests against measurements, in r²SCAN, electronic permittivities under 5, in transition metals' compounds, were typically 10% off (4 crystals), and static ones under 20 were 4% off (85, mostly measured at room temperature)."}, "notes": ["The indices and the reflectance, at normal incidence, hold well below the gap and above the vibrations, and the polarisability is by Clausius and Mossotti's relation. A single permittivity is a mean over directions, and the single index and the reflectance follow from the mean electronic permittivity. The principal indices are listed lowest first, and the birefringence is their spread.", "Tensors have x along a and y in the plane of a and b, and a Born tensor is that of the atom at its site's listed position, with a row for each direction of the field.", "The listed frequencies are harmonic, at Γ and transverse, with each degenerate set given once. Stability away from Γ wasn't calculated.", "The remaining notes are on the crystal's structure and ground state.", "The gap in r²SCAN is typically 20 to 30% too narrow, by our tests."], "values": {"static_permittivity": 12.4, "electronic_permittivity": 3.87, "ionic_permittivity": 8.49, "refractive_index": 1.97, "principal_refractive_indices": [1.951, 1.951, 2.003], "birefringence": 0.052, "reflectance_below_the_gap": 0.106, "electronic_polarisability_Å3_per_formula_unit": 7.67, "static_permittivity_tensor": [[12.6, 0, 0], [0, 12.6, 0], [0, 0, 11.9]], "electronic_permittivity_tensor": [[3.81, 0, 0], [0, 3.81, 0], [0, 0, 4.01]], "born_charges_e": [{"site": "Zr", "mean": 5.17, "tensor": [[5.41, 0, 0], [0, 5.41, 0], [0, 0, 4.68]]}, {"site": "Si", "mean": 3.62, "tensor": [[3.22, 0, 0], [0, 3.22, 0], [0, 0, 4.4]]}, {"site": "O", "mean": -2.2, "tensor": [[-1.16, 0, 0], [0, -3.16, -0.35], [0, -0.18, -2.27]]}], "infrared_active_frequencies_cm-1": [271, 327, 371, 429, 599, 868, 977], "permittivity_that_each_adds": [4.48, 2.19, 0.42, 0.12, 0.14, 0.86, 0.28], "other_optical_frequencies_cm-1": [138, 199, 212, 221, 252, 265, 347, 386, 405, 434, 542, 563, 632, 924, 941, 969, 1011], "highest_polar_longitudinal_frequency_cm-1": 1100}, "measured": ["The measured refractive index is 1.983, for visible light polarised along c (assessed by Fleischer et al., U.S. Geological Survey Bulletin 1627, 1984).", "The measured refractive index is 1.925, for visible light polarised in the basal plane (assessed by Fleischer et al., U.S. Geological Survey Bulletin 1627, 1984).", "An index that is measured with visible or near-infrared light lies above its long-wavelength limit, and the more so the nearer the light is to the gap.", "Measured: electronic permittivity 3.84 (zircon, above 10^12 Hz).", "Measured: electronic permittivity 3.84 (zircon, at optical frequencies, approximate).", "Measured: highest zone-centre phonon 1008 cm⁻¹ (zircon, tetragonal, Raman spectroscopy).", "Measured: refractive index 1.97 (zircon, approximate mean index).", "Measured: refractive index 1.923 (zircon, white light).", "Measured: refractive index 1.95 (zircon, at 589 nm).", "Measured: size of the birefringence 0.059 (zircon, at 589 nm).", "Measured: size of the birefringence 0.055 (zircon, at 589 nm).", "Measured: size of the birefringence 0.059 (zircon, at 589 nm, high type).", "Measured: static permittivity 12 (zircon, 293 K).", "Measured: static permittivity 12.5 (zircon)."], "structure": {"origin_choice": 2, "cell": {"a": 6.624, "c": 5.988}, "sites": [["Zr", "4a", 0, 0.75, 0.125], ["Si", "4b", 0, 0.25, 0.375], ["O", "16h", 0, 0.066, 0.1959]], "relaxed_in": "r²SCAN", "starting_structure": "a measured one from the Crystallography Open Database"}, "ground_state": {"method": "r²SCAN", "program": "dft", "energy_above_hull_meV_per_atom": 0, "magnetic_order": "none"}, "notes_on_the_results": {"notes": ["Of the 8.49 that the ions add to the mean permittivity, 4.48 comes from the vibration at 271 cm⁻¹ (kinetic energy 47% Zr and 46% O), 2.19 from that at 327 cm⁻¹ (55% O and 43% Zr) and 0.86 from that at 868 cm⁻¹ (62% O and 38% Si). The polar vibrations' mean frequency, weighted by what each adds and taken over inverse squares, is 313 cm⁻¹.", "The lowest optical vibration's kinetic energy is 100% O, and the highest one's 64% O and 35% Si.", "The structure's symmetry forbids piezoelectricity."]}, "run_times": {"this_property": ["r²SCAN DFPT Γ-point phonons, permittivity and Born charges with their ground state (12 atoms, 4×4×4 k-mesh): 44 s on 16 vCPUs (AMD EPYC)."]}}